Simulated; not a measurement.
{"series": "MoCp2* → Mo(cyclo[CCHCHCHCH])(Cp)* + H* (Cp is cyclopentadienyl, C5H5), on the clean faces of conductors", "what_changes": "the face", "about": "These values are gathered from the members' own records, and the series may have further members that aren't given here. A pair of members is compared in the methods that have both. The methods disagree on it if two put it in opposite orders, each by more than any stated margin, and it's otherwise too close to tell if one is within that margin. Signs are counted likewise. A percentage is null where the mean size is within the margin. Agreement between methods doesn't show that they're right.", "quantities": [{"quantity": "the reaction's energy, in eV", "methods_and_checks": ["Plane-wave PAW DFT. rev-vdW-DF2 made the structures and vibrations, from starts that learned potentials proposed, and r²SCAN+rVV10, optB88-vdW and RPBE are single points on those structures. optB88-vdW is close kin to rev-vdW-DF2, so their agreement shows little, and RPBE has no dispersion, so it binds large fragments too weakly. A star marks what is adsorbed. Each fragment is alone in its cell on a clean face, where a film that grows is crowded and rough. Energies are electronic, with no zero-point energy unless they say so. Against 9 binding energies of H, O and small molecules on Ru, Rh and Ir, derived from measurements, the mean absolute error was 0.33 eV (29% of the mean size) in rev-vdW-DF2, 0.49 (43%) in r²SCAN+rVV10, 0.33 (29%) in optB88-vdW and 0.29 (25%) in RPBE. In rev-vdW-DF2, all of them were too strong. RPBE's error is mostly that of NH₃ and two alkanes, which it binds too weakly or not at all. In rev-vdW-DF2, 7 differences between them of over 0.2 eV (0.61 on average) were 25% off, and 100% had the right sign. So rev-vdW-DF2 missed our pass mark (0.2 eV and 25%, with differences under 50% off and 85% right in sign). Trends between faces are barely tested. No measured case had a halogen, a precursor or a large ligand, or was on Mo or a compound. In all 26 whole reactions that were checked against tabulated enthalpies (of metal halides, carbonyls and RuO₄), all four methods put the way from the gaseous precursor to the film too far uphill, by a mean 1.6 to 1.9 eV a molecule (47% to 57% of the mean size). Their spread doesn't show this error, and how it's shared among the steps is unknown."], "members": [{"member": "Mo(110)", "note": "MoCp2* has a ring that lies on the slab, and holds its Mo by only one carbon, so it's well on the way to splitting. Mo(cyclo[CCHCHCHCH])(Cp)* has a ring that lies on the slab, and holds its Mo by only one carbon, so it's well on the way to splitting.", "rev-vdW-DF2": -0.6, "r²SCAN+rVV10": -0.66, "optB88-vdW": -0.65, "RPBE": -0.66}, {"member": "Mo(111)", "note": "MoCp2* has a ring that lies on the slab, and holds its Mo by only one carbon, so it's well on the way to splitting. Mo(cyclo[CCHCHCHCH])(Cp)* has a ring that lies on the slab, and holds its Mo by only one carbon, so it's well on the way to splitting.", "rev-vdW-DF2": -0.33, "r²SCAN+rVV10": -0.42, "optB88-vdW": -0.37, "RPBE": -0.38}, {"member": "Mo(321)", "note": "MoCp2* has a ring that lies on the slab, and holds its Mo by only one carbon, so it's well on the way to splitting. Mo(cyclo[CCHCHCHCH])(Cp)* has a ring that lies on the slab, and holds its Mo by only one carbon, so it's well on the way to splitting.", "rev-vdW-DF2": -0.58, "r²SCAN+rVV10": -0.56, "optB88-vdW": -0.73, "RPBE": -1.01}, {"member": "Mo₃Si(110)", "note": "MoCp2* has a ring that lies on the slab, and holds its Mo by only one carbon, so it's well on the way to splitting.", "r²SCAN+rVV10": -0.87, "optB88-vdW": -0.84}, {"member": "Mo₅Si₃(110)", "rev-vdW-DF2": -0.77, "r²SCAN+rVV10": -0.81, "optB88-vdW": -0.79, "RPBE": -0.78}, {"member": "hexagonal MoSi₂(10-11)", "note": "MoCp2* moves an atom of the slab by 0.86 Å, so it doesn't simply lie on the face as that was cut.", "rev-vdW-DF2": -0.19, "r²SCAN+rVV10": -0.23, "optB88-vdW": -0.28, "RPBE": -0.61}, {"member": "tetragonal MoSi₂(110)", "note": "Mo(cyclo[CCHCHCHCH])(Cp)* has a ring that lies on the slab, and holds its Mo by only one carbon, so it's well on the way to splitting.", "rev-vdW-DF2": -0.26, "r²SCAN+rVV10": -0.21, "optB88-vdW": -0.2, "RPBE": -0.03}, {"member": "tetragonal MoSi₂(112)", "note": "Mo(cyclo[CCHCHCHCH])(Cp)* has a ring that lies on the slab, and holds its Mo by only one carbon, so it's well on the way to splitting.", "rev-vdW-DF2": -0.98, "r²SCAN+rVV10": -1.04, "optB88-vdW": -0.89, "RPBE": -0.94}, {"member": "β-Mo₂N(001)", "note": "MoCp2* has a ring that lies on the slab, and holds its Mo by only one carbon, so it's well on the way to splitting. Mo(cyclo[CCHCHCHCH])(Cp)* has a ring that lies on the slab, and holds its Mo by only one carbon, so it's well on the way to splitting.", "rev-vdW-DF2": -0.54, "r²SCAN+rVV10": -0.57, "optB88-vdW": -0.45, "RPBE": -0.21}]}, {"quantity": "the barrier, as the rise from the reactants to the highest of them, the top and the products, in eV"}]}